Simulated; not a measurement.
{"material": "AlN with Zn on 8.33% of the cation sites and Hf on 8.33% of the cation sites, stress-free", "series": ["AlN with 4 X on cation sites and 4 Hf on cation sites, in a cell of 48 formula units, stress-free: the element X changes", "AlN with 4 Zn on cation sites and 4 X on cation sites, in a cell of 48 formula units, stress-free: the element X changes", "AlN with n Zn on cation sites and n Hf on cation sites, in a cell of 48 formula units, stress-free: the number n changes", "Wurtzites with 4 Zn on cation sites and 4 Hf on cation sites, in a cell of 48 formula units, stress-free: the host changes"], "method": "Plane-wave PAW DFT in our DFT code, with static nuclei, in a neutral periodic cell of 48 formula units, Al40Zn4Hf4N48. Structures were searched with the learned potential PET-MAD, which also proposed the steps, and relaxed on r²SCAN+rVV10's forces at the k-point (¼, ¼, ¼). Values in r²SCAN, PBEsol and LDA are each relaxed again in that functional, on its own lattice, and HSE06's are single points on the r²SCAN+rVV10 structures. Energies, gaps and charges are taken on four k-points that include Γ, after a search for lower electronic states, which also tries spin in the main method, and in the others if the gap is narrow. A gap is between the last filled and the first empty level there, a defect's included. The smooth cutoff is centred at 570 eV, or 510 eV in HSE06. The cell's size and c/a are free, and it keeps its hexagonal shape. The cations are in one fixed quasi-random arrangement. Coordinations are Hoppe's effective ones, with their weighted bond lengths. The dopants' and vacancies' sites aren't searched again in the reversed state, so it can differ in energy. Uniform reversal is a climbing elastic band on which the columns of atoms along c are held in step. The atoms are otherwise free. A barrier is its top over the starting state. That top wasn't tested for a second unstable direction, so a lower way may lie beside it. The polarisation is half the charge that a reversal moves along c, by Berry phases. Those phases, and the images' and the reversed state's energies, are at (¼, ¼, ¼). The steepest slope is the field along c at which the band's own path would run downhill throughout. Nothing is relaxed in a field, so it only estimates the intrinsic coercive field. Real films switch by nuclei and moving walls, at lower fields. The free path holds no atoms, and its barrier depends on the cell's size. It was searched with PET-MAD, on which its way between the saddles rests. The other methods have only the saddle that is highest in the main one.", "known_errors": ["The checks against measurements give mean differences, for r²SCAN+rVV10 unless another method is named. Our marks were set beforehand. A value's is in brackets, and changes between compositions or stresses have to be within 50% of their size, with 80% going the right way.", "The polarisation, against the remanent one of AlScN, AlBN, AlYN, AlGdN, GaScN and ZnMgO films: 7% off on 15 values (mark 10%); the changes are 37% off; 6 of 6 go the right way. This met our marks.", "The steepest slope of a uniform reversal's energy against its polarisation, in stress-free cells, against alloy films' coercive fields: 4.0 times as large on 9 values (mark 50%). This missed our marks. In clamped AlScN it's 6 times. Films switch by nuclei and moving walls.", "That slope's relative changes, against those of coercive fields: the changes are 39% off; 12 of 14 go the right way. This met our marks.", "Barriers have no measured values. Other dopants weren't checked, nor the effects of vacancies.", "VASP's r²SCAN+rVV10 differs by 1% on 6 barriers (of 228 meV per formula unit on average).", "In undoped crystals, on 24 barriers (of 409 meV per formula unit on average), the differences from the RPA are 3% for r²SCAN+rVV10, 4% for r²SCAN, 8% for PBEsol, 4% for LDA and 2% for HSE06.", "The free path is searched twice, the second time harder, and the lower sound one is kept. ", "Our DFT code warns that the Berry phases' mesh is coarse, but 2×2×4 k-points changed 7 polarisations by 0.2% at most.", "Another quasi-random arrangement of the dopants changed 12 uniform barriers by 4% on average, and 19 meV per formula unit at most."], "starting_state": {"r²SCAN+rVV10": {"a_A": 3.162, "c_A": 5.007, "c_over_a": 1.584, "mean_u": 0.3852, "least_and_most_buckling_of_a_column_A": [0.34, 0.64], "volume_per_cation_site_A3": 21.67, "by_element": {"Al": {"coordination": 4.0, "bond_A": 1.894, "bader_charge_e": 2.5}, "Zn": {"coordination": 3.9, "bond_A": 2.035, "bader_charge_e": 1.09}, "Hf": {"coordination": 4.0, "bond_A": 2.037, "bader_charge_e": 2.33}, "N": {"coordination": 3.9, "bond_A": 1.911, "bader_charge_e": -2.37}}}, "gap_eV": {"r²SCAN+rVV10": 2.91, "HSE06": 3.74}}, "uniform_reversal": {"by the layered hexagonal structure": {"motion": "Each buckled layer flattens, and buckles the other way.", "barrier_meV_per_formula_unit": {"r²SCAN+rVV10": 186.2, "r²SCAN": 196.1, "PBEsol": 154.7, "LDA": 153.4, "HSE06": 183.7}, "polarisation_uC_per_cm2": {"r²SCAN+rVV10": 125.5, "r²SCAN": 125.4, "PBEsol": 124.4, "LDA": 126.3}, "steepest_slope_as_a_field_there_and_back_MV_per_cm": {"r²SCAN+rVV10": [24.5, 24.2], "r²SCAN": [25.6, 25.2], "PBEsol": [21.0, 20.6], "LDA": [21.3, 21.0]}, "reversed_state's_energy_meV_per_formula_unit": {"r²SCAN+rVV10": 2.0, "r²SCAN": 2.2, "PBEsol": 1.6, "LDA": 1.2}, "r²SCAN+rVV10": {"anions'_mean_travel_against_the_cations_A": 1.142, "effective_charge_of_an_anion_over_that_travel_e": -2.97, "images": {"charge_switched_uC_per_cm2": [0.0, 8.0, 18.9, 34.7, 56.9, 86.8, 125.5, 164.6, 193.8, 215.9, 231.2, 242.5, 251.0], "energy_meV_per_formula_unit": [0.0, 13.6, 48.1, 98.3, 149.7, 181.7, 186.2, 181.4, 149.9, 99.0, 50.8, 15.7, 2.0], "largest_force_left_eV_per_A": 0.05}}, "top": {"r²SCAN+rVV10": {"a_A": 3.335, "c_A": 4.254, "c_over_a": 1.276, "mean_u": 0.4995, "least_and_most_buckling_of_a_column_A": [0.0, 0.03], "volume_per_cation_site_A3": 20.49, "by_element": {"Al": {"coordination": 4.5, "bond_A": 1.948, "bader_charge_e": 2.52}, "Zn": {"coordination": 4.7, "bond_A": 2.075, "bader_charge_e": 1.15}, "Hf": {"coordination": 4.8, "bond_A": 2.069, "bader_charge_e": 2.35}, "N": {"coordination": 4.5, "bond_A": 1.966, "bader_charge_e": -2.39}}}, "gap_eV": {"r²SCAN+rVV10": 2.79, "HSE06": 3.56}}}}, "lowest_free_path_found": {"search": "PET-MAD relaxed 10 paths, towards 1 reversed state. The one that was kept, by its r²SCAN+rVV10 top, began as the route by the layered hexagonal structure, taken by single columns. It has 18 high summits in PET-MAD, of which r²SCAN+rVV10 refined 1.", "barrier_meV_per_formula_unit": {"r²SCAN+rVV10": 83.5, "r²SCAN": 80.4, "PBEsol": 80.7, "LDA": 83.7, "HSE06": 79.6}, "r²SCAN+rVV10": {"barrier_eV_per_cell": 4.01, "barrier_over_the_lowest_uniform_one": 0.45, "columns_at_the_top": {"under a fifth of the way": 13, "on their way": 2, "over four fifths of the way": 9}}, "top": {"r²SCAN+rVV10": {"a_A": 3.178, "c_A": 5.034, "c_over_a": 1.584, "mean_u": 0.4789, "least_and_most_buckling_of_a_column_A": [-0.63, 0.66], "volume_per_cation_site_A3": 22.01, "by_element": {"Al": {"coordination": 3.9, "bond_A": 1.889, "bader_charge_e": 2.5}, "Zn": {"coordination": 3.8, "bond_A": 2.022, "bader_charge_e": 1.09}, "Hf": {"coordination": 4.1, "bond_A": 2.046, "bader_charge_e": 2.35}, "N": {"coordination": 3.8, "bond_A": 1.907, "bader_charge_e": -2.37}}}, "gap_eV": {"r²SCAN+rVV10": 2.88, "HSE06": 3.72}}}, "changes": {"from": "AlN, stress-free", "the barrier to uniform reversal by the layered hexagonal structure, in meV per formula unit": {"r²SCAN+rVV10": -40.0, "r²SCAN": -38.7, "PBEsol": -39.8, "LDA": -40.7, "HSE06": -39.9, "methods_agree_on_the_sign": "yes"}, "the barrier on the lowest free path found, in meV per formula unit": {"r²SCAN+rVV10": -11.5, "r²SCAN": -11.0, "PBEsol": -11.8, "LDA": -12.3, "HSE06": -12.4, "methods_agree_on_the_sign": "yes"}, "the polarisation that reverses by the layered hexagonal structure, in μC/cm²": {"r²SCAN+rVV10": -9.5, "r²SCAN": -9.3, "PBEsol": -9.4, "LDA": -9.7, "methods_agree_on_the_sign": "yes"}}, "r²SCAN+rVV10_structure_at_the_top_by_the_layered_hexagonal_structure": {"cell_A": [[10.005, 0.0, 0.0], [0.0, 11.553, 0.0], [0.0, 0.0, 8.508]], "fractional_positions": {"Al": "0.0014 0.9993 0.9699; 0.1659 0.2456 0.9720; 0.0007 0.1627 0.2205; 0.1650 0.4111 0.2136; 0.9975 0.9995 0.4724; 0.1624 0.2464 0.4712; 0.0006 0.1646 0.7221; 0.1603 0.4090 0.7318; 0.0030 0.5031 0.9633; 0.1625 0.7569 0.9551; 0.0029 0.6713 0.2211; 0.1655 0.9238 0.2248; 0.0006 0.5020 0.4807; 0.1614 0.7568 0.4860; 0.9996 0.6676 0.7216; 0.1659 0.9236 0.7171; 0.3310 0.0018 0.9704; 0.4993 0.2462 0.9669; 0.3325 0.1667 0.2244; 0.4991 0.4057 0.2159; 0.5041 0.2439 0.4748; 0.3318 0.1652 0.7175; 0.3336 0.4947 0.9649; 0.4986 0.7562 0.9495; 0.4987 0.9276 0.2209; 0.5011 0.7586 0.4919; 0.5008 0.9256 0.7214; 0.8340 0.2451 0.9611; 0.6657 0.1613 0.2161; 0.6696 0.9992 0.4719; 0.8328 0.2438 0.4815; 0.6667 0.1621 0.7260; 0.8366 0.4149 0.7227; 0.6630 0.4980 0.9529; 0.8390 0.7524 0.9610; 0.8355 0.9214 0.2168; 0.6680 0.4977 0.4899; 0.8385 0.7543 0.4815; 0.6706 0.6693 0.7215; 0.8336 0.9202 0.7255", "Zn": "0.3331 0.0025 0.4715; 0.5034 0.4059 0.7275; 0.3307 0.6693 0.7238; 0.6669 0.9983 0.9708", "Hf": "0.3282 0.6709 0.2154; 0.3350 0.4941 0.4883; 0.8360 0.4128 0.2206; 0.6674 0.6713 0.2212", "N": "0.9997 0.0022 0.2206; 0.1621 0.2487 0.2200; 0.9982 0.1651 0.4724; 0.1543 0.4108 0.4711; 0.9986 0.0025 0.7215; 0.1632 0.2475 0.7230; 0.9991 0.1657 0.9702; 0.1628 0.4141 0.9729; 0.0103 0.5071 0.2209; 0.1565 0.7596 0.2200; 0.0005 0.6655 0.4733; 0.1569 0.9161 0.4712; 0.0008 0.5002 0.7230; 0.1552 0.7578 0.7212; 0.0010 0.6662 0.9691; 0.1643 0.9184 0.9708; 0.3307 0.0035 0.2089; 0.5011 0.2433 0.2207; 0.3312 0.1795 0.4699; 0.5130 0.4101 0.4588; 0.3309 0.0022 0.7329; 0.5008 0.2361 0.7210; 0.3313 0.1702 0.9722; 0.5008 0.4152 0.9825; 0.3310 0.4894 0.2162; 0.4990 0.7640 0.2207; 0.3330 0.6745 0.4695; 0.5067 0.9164 0.4725; 0.3236 0.4902 0.7297; 0.5109 0.7562 0.7206; 0.3322 0.6662 0.9703; 0.4916 0.9148 0.9695; 0.6692 0.9991 0.2330; 0.8347 0.2394 0.2214; 0.6701 0.1665 0.4709; 0.8355 0.4159 0.4779; 0.6706 0.0003 0.7093; 0.8349 0.2498 0.7212; 0.6685 0.1747 0.9710; 0.8356 0.4167 0.9652; 0.6583 0.4953 0.2205; 0.8439 0.7552 0.2221; 0.6682 0.6660 0.4775; 0.8364 0.9153 0.4716; 0.6765 0.5038 0.7223; 0.8355 0.7507 0.7204; 0.6679 0.6671 0.9646; 0.8436 0.9119 0.9705"}}, "run_times": ["one route's r²SCAN+rVV10 relaxations and elastic bands in our DFT code, with starts and steps from PET-MAD (96 atoms): 563 s on 8 vCPUs (AMD EPYC).", "a search for paths with PET-MAD, and its r²SCAN+rVV10 saddles in our DFT code, 2 runs (96 atoms): 3,144 to 5,002 s each on 16 vCPUs (AMD EPYC).", "r²SCAN+rVV10 single points in our DFT code, with a search for lower electronic states and Bader charges (96 atoms): 388 s on 16 vCPUs (AMD EPYC).", "the phases, bands and saddle relaxed again in r²SCAN, in our DFT code, with steps from PET-MAD (96 atoms): 457 s on 8 vCPUs (AMD EPYC).", "r²SCAN single points in our DFT code, with a search for lower electronic states (96 atoms): 152 s on 16 vCPUs (AMD EPYC).", "the phases, bands and saddle relaxed again in PBEsol, in our DFT code, with steps from PET-MAD (96 atoms): 423 s on 8 vCPUs (AMD EPYC).", "PBEsol single points in our DFT code, with a search for lower electronic states (96 atoms): 52 s on 16 vCPUs (AMD EPYC).", "the phases, bands and saddle relaxed again in LDA, in our DFT code, with steps from PET-MAD (96 atoms): 429 s on 8 vCPUs (AMD EPYC).", "LDA single points in our DFT code, with a search for lower electronic states (96 atoms): 39 s on 16 vCPUs (AMD EPYC).", "HSE06 single points in our DFT code, with a search for lower electronic states (96 atoms): 44 s on one H200.", "r²SCAN+rVV10 single points in our DFT code, with a search for lower electronic states and Berry phases (96 atoms): 233 s on 16 vCPUs (AMD EPYC).", "r²SCAN single points in our DFT code, with a search for lower electronic states and Berry phases (96 atoms): 310 s on 16 vCPUs (AMD EPYC).", "PBEsol single points in our DFT code, with a search for lower electronic states and Berry phases (96 atoms): 66 s on 16 vCPUs (AMD EPYC).", "LDA single points in our DFT code, with a search for lower electronic states and Berry phases (96 atoms): 69 s on 16 vCPUs (AMD EPYC)."]}